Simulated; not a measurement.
{"formula": "Ba2Hf3O8", "space_group": "C2/m", "property": "surface energy and band edges", "of": {"face": "(1 1 0)", "termination": "O, with O at 0.51 Å and Ba at 0.68 Å beneath it as cut"}, "method": {"name": "r²SCAN on a slab, with HSE06 for the band edges that are marked so", "program": "dft", "known_error": "In our tests on ten faces, ionisation energies were on average 0.4 eV off in HSE06 and 0.8 in r²SCAN, and up to 1.1 and 1.7 too low (MgO), and seven faces' affinities 0.3 and 0.4 eV off on average, and up to 0.9 and 1.2; the surface energy is untested."}, "notes": ["The band edges are the crystal's own, and leave out the face's states in the gap.", "The cut breaks 5.4 Ba–O (2.58 Å) and 5.4 Hf–O (2.05 Å) bonds per nm², for the two new faces together.", "The slab is bare and stoichiometric. A learned potential (PET-OMat) chose its cut and starting positions, from which r²SCAN relaxed it, with its middle held. A reconstruction may have been missed.", "The values leave out spin–orbit coupling.", "The remaining notes are on the crystal's structure and ground state.", "The gap in r²SCAN is typically 20 to 30% too narrow, by our tests."], "caution": "Some of these results are doubtful; see the notes after them.", "structure": {"cell": {"a": 12.556, "b": 6.561, "c": 5.521, "beta": 110.33}, "sites": [["Ba", "4i", 0.2811, 0, 0.8343], ["Hf", "2a", 0, 0, 0], ["Hf", "4h", 0, 0.2616, 0.5], ["O", "4i", 0.0907, 0, 0.402], ["O", "4i", 0.3995, 0, 0.5268], ["O", "8j", 0.0947, 0.2153, 0.8855]], "relaxed_in": "r²SCAN", "starting_structure": "a calculated one from the Alexandria database", "slab": {"atoms": 39, "thickness_A": 17.2, "surface_cell": {"a": 5.52, "b": 7.08, "gamma": 107.9}}}, "values": {"surface_energy_J_per_m2": 0.95, "ionisation_energy_eV": 5.49, "electron_affinity_eV": 0.81, "ionisation_energy_hse06_eV": 6.2, "electron_affinity_hse06_eV": 0.5, "gap_at_face_eV": 4.08, "filled_surface_states_above_valence_top_eV": 0.36, "empty_surface_states_below_conduction_bottom_eV": 0.24, "tensile_surface_stress_averaged_over_directions_N_per_m": 0.8, "outer_atoms_move_out_from_slab_middle_A": {"O": -0.39}}, "ground_state": {"method": "r²SCAN", "program": "dft", "energy_above_hull_meV_per_atom": 104, "magnetic_order": "none"}, "notes_on_the_results": {"notes": ["The lowest of the face's empty states lies only 1.04 eV under the vacuum level, and so may reach well outside the face."]}, "run_times": {"this_property": ["The learned potential PET-OMat, first guess at the structure, which DFT may not use (13 atoms): 9 s on 4 vCPUs (Intel Xeon).", "The learned potential PET-OMat, screening and relaxations of candidate slabs, 3 runs (at most 128 atoms): from 44 s (1 face) to 6.5 min (15 faces) on 16 vCPUs, summing to 8.3 min.", "r²SCAN relaxation in a fixed cell (26 atoms, 9 k-points, cell with vacuum, 5 steps): 51 s on 4 vCPUs (Intel Xeon Platinum 8488C).", "r²SCAN single point, 3 runs: from 8 s (13 atoms, 80 k-points) to 53 s (26 atoms, 16 k-points, cell with vacuum) on 4 vCPUs, summing to 71 s.", "r²SCAN relaxation in a fixed cell, 5 runs (cell with vacuum): from 17 s (26 atoms, 9 k-points, 5 steps) to 91 s (78 atoms, 6 k-points, 6 steps) on 16 vCPUs, summing to 3.5 min.", "r²SCAN single point, 6 runs (cell with vacuum): from 9 s (26 atoms, 12 k-points) to 59 s (78 atoms, 9 k-points) on 16 vCPUs, summing to 2.3 min.", "r²SCAN single point, 3 runs: from 13 s (13 atoms, 60 k-points) to 31 s (26 atoms, 6 k-points, cell with vacuum) on 4 vCPUs (Intel Xeon), summing to 71 s.", "r²SCAN single point with band energies, 3 runs (cell with vacuum): from 26 s (39 atoms, 16 k-points, bands at 22 k-points) to 92 s (78 atoms, 9 k-points, bands at 20 k-points) on 16 vCPUs, summing to 3.4 min.", "r²SCAN single point with band energies, 2 runs (13 atoms, bands at 1 k-point): 7 s (30 k-points) and 8 s (32 k-points) on 4 vCPUs (AMD EPYC).", "HSE06 single point with band energies (13 atoms, 30 k-points, bands at 5 k-points): 15 s on 16 vCPUs (AMD EPYC).", "HSE06 single point, 3 runs (cell with vacuum): from 43 s (26 atoms, 6 k-points) to 2.8 min (52 atoms, 4 k-points) on 16 vCPUs (Intel Xeon), summing to 4.5 min.", "Together these used 6.2 vCPU-hours.", "These runs were for 3 cuts of its faces together."]}}